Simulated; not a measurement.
{"formula": "SnO", "space_group": "P4/nmm", "property": "one free layer's structure and bands, and the energy to peel it off the crystal", "method": {"name": "r²SCAN+rVV10, with HSE06 for the gap that is marked so", "program": "dft", "known_error": "In our tests its exfoliation energies lay within the wide scatter of measurements for three crystals and 35% under the one measurement for a fourth, the gaps of 11 monolayers were on average a fifth narrower than tunnelling spectra give on a substrate (which itself narrows them), and the ionisation energies of three dichalcogenides were within 0.15 eV of the usual values on a substrate, so that with the narrow gaps their affinities came out 0.4 to 0.6 eV too large, while wide-gap BN's ionisation energy was 1.5 eV too small. Those tests were all without HSE06."}, "notes": ["The layer's other figures leave out spin–orbit coupling.", "The layer was relaxed with about 14 Å of vacuum between its images, keeping its symmetry, and wasn't tested for distortions or unstable vibrations. Its cell is converged to about 0.3% by its stress, with any steps made between relaxations in fixed cells.", "The space group and the ground state are the bulk crystal's, as are the sizes of the errors in the later notes, though their warnings about the method hold for the layer too."], "caution": "Some of these results are doubtful; see the notes after them.", "values": {"exfoliation_energy_meV_per_Å2": 30.5, "exfoliation_energy_meV_per_atom": 110, "layer_band_gap_eV": 3.41, "layer_gap_is_direct": false, "layer_least_direct_gap_eV": 3.62, "layer_valence_top_at": "a point 0.4 of the way from Γ to M", "layer_conduction_bottom_at": "a point 0.8 of the way from Γ to M", "layer_band_gap_hse06_eV": 3.99, "layer_band_gap_with_spin_orbit_eV": 3.41, "layer_ionisation_energy_eV": 5.85, "layer_electron_affinity_eV": 2.44, "layer_magnetic_order": "none", "layer_thickness_between_outermost_nuclei_Å": 2.35, "layer_strain_when_freed_percent": -1.1, "layer_spacing_in_the_crystal_Å": 4.77, "shortest_contact_between_layers_Å": 3.65}, "structure": {"free_layer": {"layer_group_in_its_standard_setting": "p4/nmm", "cell": {"a": 3.754, "b": 3.754, "gamma": 90.0}, "columns": ["element", "x", "y", "height_Å"], "atoms": [["Sn", 0.5, 0.5, -1.175], ["Sn", 0.0, 0.0, 1.175], ["O", 0.0, 0.5, 0.0], ["O", 0.5, 0.0, 0.0]], "relaxed_in": "r²SCAN+rVV10"}, "bulk_crystal": {"origin_choice": 2, "cell": {"a": 3.794, "c": 4.768}, "sites": [["Sn", "2c", 0.25, 0.25, 0.2403], ["O", "2a", 0.75, 0.25, 0]], "relaxed_in": "r²SCAN+rVV10", "starting_structure": "a measured one from the Crystallography Open Database"}}, "ground_state": {"method": "r²SCAN+rVV10", "program": "dft", "energy_above_hull_meV_per_atom": 39, "magnetic_order": "none"}, "notes_on_the_results": {"notes": ["Where the edges lie is less sure than the gap, since other valleys may come close.", "In HSE06, by the DFT code, at the same positions and without spin–orbit coupling, the layer's gap is 3.99 eV, indirect by 0.20 eV. The crystal's gap in HSE06 is 0.27 eV.", "In the DFT code's r²SCAN+rVV10, the layer's gap is 3.41 eV with spin–orbit coupling and 3.41 eV without.", "The shortest contact between the crystal's layers is Sn–Sn, which may be partly a chemical bond, unlike those in the van der Waals crystals of our tests.", "The remaining notes are on the crystal's structure and ground state.", "Only estimates put some other structures of this formula higher, so one may still be lower. They rest partly on a stored DFT result in the DFT code's r²SCAN+rVV10, and partly on structures that a learned potential relaxed, and DFT didn't.", "The ground state's bands, in r²SCAN+rVV10, touch or overlap only slightly, and that functional can close a real gap."]}, "run_times": {"this_property": ["r²SCAN+rVV10 single point, 4 runs (4 atoms): from 5 s (225 k-points, cell with vacuum) to 12 s (36 k-points, cell with vacuum) on 4 vCPUs, summing to 29 s.", "r²SCAN+rVV10 single point (4 atoms, 3,150 k-points): 6 s on 16 vCPUs (AMD EPYC).", "r²SCAN+rVV10 relaxation in a fixed cell, 3 runs (4 atoms, 225 k-points, cell with vacuum, 4 steps): 19 to 23 s each on 4 vCPUs, summing to 63 s.", "r²SCAN+rVV10 single point with band energies, 4 runs (4 atoms, 36 k-points): from 6 s (bands at 40 k-points, cell with vacuum) to 15 s (bands at 42 k-points, cell with vacuum) on 4 vCPUs, summing to 43 s.", "HSE06 single point with band energies, 2 runs (4 atoms): 13 s (216 k-points, bands at 1 k-point) and 35 s (36 k-points, bands at 2 k-points) on 16 vCPUs (Intel Xeon).", "r²SCAN+rVV10+SOC single point with band energies (4 atoms, 32 k-points, bands at 15 k-points, cell with vacuum): 26 s on 4 vCPUs (Intel Xeon).", "Together these used 25 vCPU-minutes."]}}